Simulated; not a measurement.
{"material": "amorphous Si₃N₄ on monolayer WS₂", "family": "amorphous insulators on monolayer channels", "design": {"channel": "WS2", "host": "Si", "guest": "Si", "share": 0.3, "nitrogen": 1}, "what": "one periodic stack of amorphous Si₃N₄ and monolayer WS₂, with two interfaces", "formula": "W12H8N88S24Si64", "method": "A stack is periodic, with one perfect trigonal prismatic sheet of 12 formula units between the two faces of a film of the insulator. The film was melted and quenched alone by the learned potential PET-MAD, with every mass set to 25 u, and four hydrogens on each face, which extra anions balance (two H₂O in an oxide). Restraints kept it within 21 Å, the anions apart, and each hydrogen on an anion near its face. That potential, with D3's dispersion, laid the sheet on the film and set the stack's height. Then r²SCAN+rVV10 relaxed its atoms for up to about eight steps at Γ, and r²SCAN at one other k-point lined up the sheet and the film's middle by the potentials at their atoms. The insulator's edges are medians over 4 cells of the glass alone, which PET-MAD quenched and r²SCAN relaxed. They are from PBE0 with 1/ε∞ of exact exchange, in one snapshot of PET-MAD's zero-point and 300 K vibrations. The sheet is cut from the 2H crystal, as r²SCAN+rVV10 relaxes that. Its edges are the free sheet's in HSE06, each moved as spin–orbit coupling moves r²SCAN's. The code is our DFT code, but for the crystal, the spin–orbit shifts and the glass's ε∞, which are VASP's.", "check_against_measurements": {"summary": "This method failed its check, against 20 barriers for holes by photoemission on MoS₂ and WS₂ of one or more layers. A change of insulator was 1.31 eV off (root mean square), where 0.5 was allowed and predicting no change gives 1.28. The values were 1.0 eV off, and the worst, one each of TiO₂ and ZnO, 2.5 eV. Three changes of channel on silica were 0.95 eV off, against 0.57. Six conduction edges by internal photoemission were from 0.4 eV too low to 1.4 eV too high. These figures are from before hydrogen was tethered to the anions in the melt. The channel's gap, which the barrier for electrons subtracts, is unchecked, as are the density, the permittivity and the bonds.", "properties": {}}, "caveats": ["The barriers rest on the dipoles of the film's faces, which the potential and the assumed amount of hydrogen set, and the standard errors leave that out. The potential feels no long-range field, and nothing keeps a film unpolarised. So a stack's barriers are for the film's middle, between faces whose own can differ by 2 eV. An insulator that is grown on a sheet may meet it quite differently, and its screening of the sheet's gap isn't included.", "A stack has a gap if r²SCAN gives it over 0.3 eV at its one k-point. The others are averaged in, and the mean is unsound if they are the majority.", "By our own rule, a cell is partly crystallised if its cations' strongest Bragg peak is over half a perfect crystal's. Glassy ones have 0.15 to 0.4 of it, and some lie between.", "The hybrid's gaps of these glasses can miss those of real films by about 2 eV either way. Silica's is 9.9 eV against a measured 8.9 (Afanas'ev and Stesmans, 2000).", "The quick quench leaves defects in some films, such as molecules of water, or silicon with under four anions."], "this_stack": {"electron_barrier_ev": 1.673, "hole_barrier_ev": 0.892, "r2scan_gap_at_one_k_point_ev": 0.911}, "mean_of_all_stacks": {"electron_barrier_ev": 1.307, "hole_barrier_ev": 1.258, "percent_with_a_gap": 62.5}, "partly_crystallised": false, "strongest_bragg_peak_of_the_cations": 0.178, "closest_pair_across_without_hydrogen": {"atoms": "S–Si", "angstrom": 2.61}, "hydrogens_on_no_anion": 0, "oxygens_with_two_or_more_hydrogens": 0, "silicons_with_under_four_anions": 7, "quench_ps": 14.4, "structure_from_learned_potential": {"lattice_angstrom": [[10.97, 0.0, 0.0], [-5.485, 9.5, 0.0], [0.0, 0.0, 25.104]], "sites_fractional": [["W", 0.1332, 0.6086, 0.0523], ["S", 0.7992, 0.2753, 0.988], ["S", 0.7978, 0.2745, 0.1141], ["W", 0.2991, 0.9423, 0.0503], ["S", 0.965, 0.6058, 0.9924], ["S", 0.9643, 0.6076, 0.1144], ["W", 0.1328, 0.1091, 0.0507], ["S", 0.8019, 0.7772, 0.9892], ["S", 0.7987, 0.7758, 0.1144], ["W", 0.2984, 0.4427, 0.0503], ["S", 0.9667, 0.1091, 0.9891], ["S", 0.9678, 0.1103, 0.1139], ["W", 0.4655, 0.7774, 0.0504], ["S", 0.1316, 0.4425, 0.9891], ["S", 0.1329, 0.4419, 0.114], ["W", 0.4635, 0.2745, 0.0492], ["S", 0.1319, 0.9413, 0.9885], ["S", 0.1349, 0.9444, 0.1135], ["W", 0.6325, 0.6112, 0.0506], ["S", 0.2978, 0.2756, 0.9873], ["S", 0.2985, 0.2768, 0.112], ["W", 0.8008, 0.9432, 0.0517], ["S", 0.4661, 0.6104, 0.9879], ["S", 0.4645, 0.6115, 0.1117], ["W", 0.633, 0.1096, 0.0502], ["S", 0.297, 0.7744, 0.9885], ["S", 0.3, 0.7779, 0.1135], ["W", 0.7964, 0.4399, 0.0522], ["S", 0.4656, 0.1083, 0.9872], ["S", 0.4659, 0.109, 0.1117], ["W", 0.9662, 0.7762, 0.0525], ["S", 0.6338, 0.4441, 0.9883], ["S", 0.6233, 0.4405, 0.1119], ["W", 0.9654, 0.2755, 0.0513], ["S", 0.6347, 0.9424, 0.9888], ["S", 0.6327, 0.944, 0.1133], ["N", 0.5997, 0.0402, 0.8658], ["Si", 0.5655, 0.1478, 0.5164], ["N", 0.0255, 0.9226, 0.5275], ["N", 0.7873, 0.536, 0.5233], ["N", 0.3501, 0.8301, 0.5831], ["N", 0.9534, 0.0513, 0.7707], ["N", 0.0523, 0.7161, 0.4762], ["N", 0.4515, 0.2507, 0.2151], ["N", 0.8464, 0.6287, 0.3156], ["N", 0.0472, 0.5433, 0.5687], ["Si", 0.8837, 0.8878, 0.741], ["N", 0.7312, 0.3413, 0.721], ["Si", 0.377, 0.1719, 0.7958], ["N", 0.4548, 0.3569, 0.7765], ["N", 0.4123, 0.8476, 0.3348], ["N", 0.0929, 0.5016, 0.8562], ["Si", 0.9508, 0.6913, 0.7602], ["N", 0.4935, 0.5232, 0.2311], ["Si", 0.6993, 0.0288, 0.595], ["Si", 0.7965, 0.5203, 0.3711], ["N", 0.7416, 0.9848, 0.4477], ["Si", 0.6616, 0.8712, 0.5029], ["Si", 0.1104, 0.9139, 0.2495], ["Si", 0.0347, 0.8619, 0.4653], ["Si", 0.7643, 0.8454, 0.417], ["N", 0.1834, 0.9792, 0.4304], ["N", 0.4642, 0.3489, 0.6472], ["N", 0.2909, 0.0566, 0.5983], ["N", 0.0124, 0.3034, 0.576], ["N", 0.1269, 0.8753, 0.3271], ["Si", 0.3642, 0.4543, 0.2819], ["Si", 0.956, 0.5764, 0.518], ["Si", 0.123, 0.6165, 0.6299], ["Si", 0.0842, 0.4337, 0.5283], ["Si", 0.6254, 0.905, 0.7057], ["N", 0.3737, 0.586, 0.3244], ["Si", 0.1084, 0.2539, 0.6194], ["Si", 0.3457, 0.6421, 0.7156], ["Si", 0.6991, 0.102, 0.4264], ["N", 0.2806, 0.9083, 0.6937], ["N", 0.2001, 0.5686, 0.7551], ["Si", 0.369, 0.2432, 0.3534], ["N", 0.2447, 0.6352, 0.4146], ["N", 0.299, 0.9563, 0.2449], ["N", 0.0217, 0.9098, 0.6981], ["Si", 0.3552, 0.4416, 0.7893], ["Si", 0.8256, 0.3711, 0.7778], ["N", 0.9496, 0.3227, 0.7674], ["N", 0.9271, 0.1915, 0.2729], ["N", 0.9701, 0.6846, 0.8791], ["N", 0.287, 0.6415, 0.6506], ["Si", 0.2537, 0.6303, 0.8231], ["Si", 0.6115, 0.3229, 0.4203], ["N", 0.6733, 0.9246, 0.2742], ["N", 0.6563, 0.0711, 0.3621], ["N", 0.4982, 0.4744, 0.5311], ["N", 0.3632, 0.1098, 0.8599], ["N", 0.4029, 0.5205, 0.7258], ["Si", 0.4494, 0.1941, 0.6222], ["Si", 0.9859, 0.8236, 0.8382], ["N", 0.6295, 0.1497, 0.262], ["Si", 0.6145, 0.1883, 0.3284], ["Si", 0.7544, 0.0986, 0.2628], ["Si", 0.2887, 0.6671, 0.3464], ["N", 0.5256, 0.6438, 0.6209], ["N", 0.7935, 0.3426, 0.8489], ["N", 0.0507, 0.0824, 0.6006], ["N", 0.0062, 0.7487, 0.2287], ["Si", 0.2668, 0.9009, 0.6249], ["Si", 0.5859, 0.8906, 0.3355], ["N", 0.4588, 0.8142, 0.7314], ["N", 0.0998, 0.7636, 0.6193], ["N", 0.7076, 0.7501, 0.4765], ["N", 0.3994, 0.0249, 0.4944], ["Si", 0.6979, 0.4195, 0.5679], ["Si", 0.425, 0.8959, 0.524], ["Si", 0.4957, 0.4355, 0.7113], ["N", 0.84, 0.7723, 0.6161], ["N", 0.7028, 0.3405, 0.3617], ["N", 0.2113, 0.3353, 0.26], ["N", 0.4569, 0.4183, 0.3333], ["N", 0.8524, 0.7614, 0.7882], ["N", 0.3741, 0.5721, 0.8327], ["N", 0.262, 0.1909, 0.5077], ["Si", 0.9734, 0.775, 0.6537], ["N", 0.9354, 0.8813, 0.4082], ["N", 0.6034, 0.0266, 0.5395], ["N", 0.4312, 0.2352, 0.4183], ["N", 0.9727, 0.582, 0.3827], ["Si", 0.4535, 0.9846, 0.7192], ["N", 0.1747, 0.309, 0.7991], ["Si", 0.0431, 0.3392, 0.8249], ["Si", 0.174, 0.9449, 0.7341], ["N", 0.6648, 0.2196, 0.4588], ["Si", 0.7738, 0.4884, 0.683], ["N", 0.2314, 0.1162, 0.7519], ["Si", 0.9469, 0.528, 0.8547], ["N", 0.1809, 0.1511, 0.3456], ["N", 0.1063, 0.829, 0.7873], ["N", 0.7885, 0.4283, 0.6218], ["Si", 0.4393, 0.7516, 0.6176], ["Si", 0.4483, 0.1198, 0.2524], ["N", 0.4437, 0.1522, 0.3203], ["Si", 0.6046, 0.5685, 0.4738], ["N", 0.0198, 0.4621, 0.6657], ["Si", 0.6826, 0.1866, 0.6851], ["N", 0.1693, 0.678, 0.3053], ["Si", 0.313, 0.3643, 0.5226], ["N", 0.4406, 0.0609, 0.7753], ["N", 0.6635, 0.557, 0.69], ["Si", 0.4223, 0.999, 0.8397], ["N", 0.5855, 0.9028, 0.6379], ["N", 0.9921, 0.4592, 0.4778], ["Si", 0.9549, 0.0562, 0.8386], ["N", 0.7342, 0.8376, 0.7042], ["N", 0.5584, 0.2568, 0.5621], ["Si", 0.3542, 0.6125, 0.4611], ["N", 0.6305, 0.7734, 0.3675], ["N", 0.6588, 0.0612, 0.7287], ["Si", 0.4919, 0.5767, 0.367], ["N", 0.2733, 0.3587, 0.5898], ["Si", 0.8507, 0.6249, 0.2477], ["Si", 0.9122, 0.3581, 0.6149], ["N", 0.4677, 0.777, 0.4953], ["Si", 0.9088, 0.9231, 0.5754], ["Si", 0.0757, 0.4112, 0.7197], ["N", 0.243, 0.4686, 0.5008], ["N", 0.4588, 0.5514, 0.434], ["Si", 0.3199, 0.1081, 0.4624], ["N", 0.7707, 0.9445, 0.5581], ["N", 0.1106, 0.2788, 0.6904], ["Si", 0.1013, 0.9837, 0.3733], ["Si", 0.448, 0.4661, 0.6025], ["Si", 0.1022, 0.175, 0.279], ["Si", 0.1677, 0.0695, 0.5585], ["N", 0.7355, 0.4808, 0.2202], ["Si", 0.1186, 0.1825, 0.7464], ["N", 0.9846, 0.9522, 0.8742], ["Si", 0.7613, 0.1822, 0.8668], ["Si", 0.2812, 0.863, 0.3027], ["N", 0.9076, 0.5426, 0.7912], ["Si", 0.0762, 0.5979, 0.4346], ["Si", 0.0263, 0.6886, 0.3278], ["N", 0.5131, 0.1217, 0.6652], ["N", 0.9185, 0.1829, 0.8618], ["N", 0.6794, 0.5031, 0.4244], ["N", 0.7835, 0.1855, 0.631], ["N", 0.0597, 0.0291, 0.2457], ["Si", 0.5689, 0.4268, 0.2131], ["N", 0.319, 0.8041, 0.8474], ["Si", 0.688, 0.7065, 0.6559], ["N", 0.9239, 0.639, 0.6965], ["H", 0.3532, 0.2295, 0.2039], ["H", 0.972, 0.2969, 0.2664], ["H", 0.7325, 0.8774, 0.271], ["H", 0.4864, 0.5862, 0.203], ["H", 0.4407, 0.6063, 0.864], ["H", 0.5948, 0.9526, 0.8817], ["H", 0.2334, 0.795, 0.8673], ["H", 0.9857, 0.7108, 0.918]]}, "structure_after_r2scan": {"lattice_angstrom": [[10.97, 0.0, 0.0], [-5.485, 9.5, 0.0], [0.0, 0.0, 25.104]], "sites_fractional": [["W", 0.0875, 0.5574, 0.0479], ["S", 0.7556, 0.2253, 0.9838], ["S", 0.7524, 0.2233, 0.1097], ["W", 0.2544, 0.8918, 0.0473], ["S", 0.9191, 0.5536, 0.9866], ["S", 0.9207, 0.5576, 0.1101], ["W", 0.0869, 0.0591, 0.047], ["S", 0.756, 0.7265, 0.9839], ["S", 0.7536, 0.7255, 0.1095], ["W", 0.2533, 0.3908, 0.0464], ["S", 0.9203, 0.0588, 0.9849], ["S", 0.92, 0.0579, 0.1101], ["W", 0.4193, 0.7254, 0.0462], ["S", 0.0865, 0.391, 0.9848], ["S", 0.0881, 0.3907, 0.1102], ["W", 0.4182, 0.2239, 0.046], ["S", 0.0888, 0.8934, 0.9855], ["S", 0.088, 0.8932, 0.1097], ["W", 0.587, 0.5607, 0.0458], ["S", 0.2524, 0.2239, 0.9831], ["S", 0.253, 0.225, 0.1092], ["W", 0.7542, 0.8919, 0.0469], ["S", 0.4192, 0.5586, 0.9834], ["S", 0.4192, 0.5596, 0.108], ["W", 0.5866, 0.058, 0.0462], ["S", 0.2513, 0.7239, 0.9844], ["S", 0.2545, 0.7254, 0.11], ["W", 0.7525, 0.3908, 0.0478], ["S", 0.4194, 0.0574, 0.9836], ["S", 0.4213, 0.059, 0.109], ["W", 0.921, 0.7248, 0.0476], ["S", 0.5866, 0.3917, 0.984], ["S", 0.5823, 0.3938, 0.108], ["W", 0.9207, 0.2247, 0.0475], ["S", 0.5872, 0.8909, 0.984], ["S", 0.5863, 0.8917, 0.1091], ["N", 0.6142, 0.0532, 0.8663], ["Si", 0.5757, 0.1597, 0.5174], ["N", 0.0349, 0.9348, 0.5277], ["N", 0.8023, 0.5512, 0.5262], ["N", 0.3621, 0.8439, 0.5852], ["N", 0.9658, 0.0647, 0.7734], ["N", 0.0622, 0.7287, 0.4754], ["N", 0.4539, 0.2558, 0.2152], ["N", 0.8506, 0.6278, 0.3125], ["N", 0.076, 0.5702, 0.5673], ["Si", 0.8947, 0.901, 0.7435], ["N", 0.7445, 0.3539, 0.7229], ["Si", 0.3898, 0.1857, 0.798], ["N", 0.4678, 0.3696, 0.7774], ["N", 0.4183, 0.8563, 0.3349], ["N", 0.1068, 0.5162, 0.8583], ["Si", 0.9609, 0.7026, 0.7624], ["N", 0.4971, 0.5279, 0.2296], ["Si", 0.7091, 0.0381, 0.5966], ["Si", 0.8023, 0.5286, 0.3711], ["N", 0.7491, 0.9947, 0.4479], ["Si", 0.6693, 0.8818, 0.5036], ["Si", 0.1178, 0.921, 0.2496], ["Si", 0.043, 0.873, 0.4655], ["Si", 0.7719, 0.8562, 0.4174], ["N", 0.1916, 0.9899, 0.4301], ["N", 0.4756, 0.3625, 0.6473], ["N", 0.3017, 0.0694, 0.5992], ["N", 0.0216, 0.3184, 0.5778], ["N", 0.1313, 0.8824, 0.3258], ["Si", 0.3717, 0.4639, 0.2819], ["Si", 0.9721, 0.5931, 0.5199], ["Si", 0.1353, 0.6296, 0.6309], ["Si", 0.0937, 0.4476, 0.5293], ["Si", 0.6354, 0.9161, 0.7077], ["N", 0.3821, 0.5971, 0.3236], ["Si", 0.1191, 0.2666, 0.6205], ["Si", 0.3564, 0.6535, 0.7177], ["Si", 0.7067, 0.1122, 0.4271], ["N", 0.2922, 0.922, 0.6949], ["N", 0.2107, 0.5814, 0.757], ["Si", 0.3763, 0.2525, 0.3537], ["N", 0.2508, 0.6438, 0.4143], ["N", 0.3059, 0.9629, 0.2449], ["N", 0.0331, 0.9229, 0.7008], ["Si", 0.3685, 0.4541, 0.791], ["Si", 0.8374, 0.3832, 0.7802], ["N", 0.9617, 0.3357, 0.7697], ["N", 0.9358, 0.198, 0.2727], ["N", 0.9814, 0.6972, 0.8815], ["N", 0.2987, 0.6543, 0.6527], ["Si", 0.267, 0.6439, 0.8253], ["Si", 0.6189, 0.3322, 0.4214], ["N", 0.6801, 0.9343, 0.2747], ["N", 0.6612, 0.0797, 0.3627], ["N", 0.5046, 0.4867, 0.5307], ["N", 0.3831, 0.1286, 0.8627], ["N", 0.4143, 0.5326, 0.7272], ["Si", 0.4606, 0.207, 0.6231], ["Si", 0.9993, 0.8371, 0.8402], ["N", 0.6364, 0.1588, 0.2623], ["Si", 0.6208, 0.1971, 0.3288], ["Si", 0.7622, 0.1082, 0.2627], ["Si", 0.2954, 0.6759, 0.3464], ["N", 0.5365, 0.6558, 0.6217], ["N", 0.8084, 0.3565, 0.8523], ["N", 0.0604, 0.0949, 0.6009], ["N", 0.0122, 0.7569, 0.2275], ["Si", 0.2771, 0.9135, 0.6263], ["Si", 0.5926, 0.9005, 0.3361], ["N", 0.4693, 0.8249, 0.7335], ["N", 0.1098, 0.7767, 0.6211], ["N", 0.7142, 0.7603, 0.4765], ["N", 0.4096, 0.0362, 0.495], ["Si", 0.7139, 0.4313, 0.5697], ["Si", 0.4346, 0.9072, 0.5257], ["Si", 0.5072, 0.4483, 0.7122], ["N", 0.8519, 0.7866, 0.6179], ["N", 0.7092, 0.3491, 0.3625], ["N", 0.2198, 0.3436, 0.2602], ["N", 0.4622, 0.4279, 0.3343], ["N", 0.864, 0.7745, 0.7908], ["N", 0.3871, 0.5845, 0.8347], ["N", 0.271, 0.2011, 0.5079], ["Si", 0.9848, 0.7887, 0.656], ["N", 0.9428, 0.891, 0.4079], ["N", 0.6134, 0.0379, 0.5408], ["N", 0.439, 0.2442, 0.4184], ["N", 0.9784, 0.5935, 0.3828], ["Si", 0.4634, 0.9956, 0.7213], ["N", 0.1881, 0.3227, 0.8011], ["Si", 0.0563, 0.3531, 0.8271], ["Si", 0.1866, 0.9575, 0.7365], ["N", 0.6739, 0.2307, 0.4596], ["Si", 0.7871, 0.5004, 0.6845], ["N", 0.2433, 0.1292, 0.7544], ["Si", 0.9591, 0.5406, 0.8572], ["N", 0.1881, 0.159, 0.3451], ["N", 0.1179, 0.8411, 0.7894], ["N", 0.8034, 0.4371, 0.6235], ["Si", 0.4501, 0.7633, 0.6193], ["Si", 0.454, 0.1268, 0.253], ["N", 0.4508, 0.1625, 0.3202], ["Si", 0.6095, 0.579, 0.4738], ["N", 0.0324, 0.4751, 0.667], ["Si", 0.6916, 0.1977, 0.6874], ["N", 0.1751, 0.6849, 0.3054], ["Si", 0.3205, 0.3745, 0.5227], ["N", 0.4474, 0.0697, 0.7775], ["N", 0.6754, 0.5685, 0.6906], ["Si", 0.4372, 0.0135, 0.8423], ["N", 0.5964, 0.9136, 0.6396], ["N", 0.0001, 0.4717, 0.4788], ["Si", 0.9703, 0.0714, 0.8414], ["N", 0.7449, 0.8492, 0.7063], ["N", 0.5706, 0.2707, 0.5628], ["Si", 0.3605, 0.6224, 0.4616], ["N", 0.6382, 0.7838, 0.3677], ["N", 0.6656, 0.0715, 0.7307], ["Si", 0.4995, 0.5879, 0.367], ["N", 0.2832, 0.3695, 0.5901], ["Si", 0.8574, 0.631, 0.2447], ["Si", 0.9194, 0.3622, 0.6194], ["N", 0.4748, 0.7874, 0.4958], ["Si", 0.919, 0.9346, 0.5761], ["Si", 0.0871, 0.4244, 0.7216], ["N", 0.2494, 0.4767, 0.5003], ["N", 0.4658, 0.5632, 0.4336], ["Si", 0.3284, 0.1177, 0.4629], ["N", 0.7803, 0.9553, 0.5585], ["N", 0.1202, 0.2904, 0.6919], ["Si", 0.1087, 0.992, 0.3731], ["Si", 0.4589, 0.479, 0.6025], ["Si", 0.1113, 0.1826, 0.2792], ["Si", 0.1782, 0.0815, 0.5593], ["N", 0.7393, 0.4959, 0.2119], ["Si", 0.1305, 0.1953, 0.7482], ["N", 0.0018, 0.9674, 0.8765], ["Si", 0.7755, 0.1962, 0.8714], ["Si", 0.287, 0.8691, 0.3023], ["N", 0.9188, 0.5549, 0.7937], ["Si", 0.0823, 0.6079, 0.4347], ["Si", 0.031, 0.6948, 0.3266], ["N", 0.5238, 0.136, 0.6667], ["N", 0.9339, 0.1977, 0.8648], ["N", 0.687, 0.5126, 0.4255], ["N", 0.7933, 0.1917, 0.634], ["N", 0.0717, 0.0399, 0.2442], ["Si", 0.5707, 0.4313, 0.2103], ["N", 0.3339, 0.8182, 0.8503], ["Si", 0.6994, 0.7189, 0.6574], ["N", 0.9359, 0.6516, 0.6986], ["H", 0.3533, 0.2335, 0.2069], ["H", 0.9836, 0.3028, 0.2642], ["H", 0.7395, 0.8874, 0.2713], ["H", 0.5345, 0.6261, 0.2145], ["H", 0.4753, 0.6418, 0.8564], ["H", 0.6122, 0.9611, 0.8741], ["H", 0.2482, 0.8083, 0.8705], ["H", 0.9937, 0.7231, 0.9204]]}, "definitions": "The barrier for holes is the channel's valence edge less the insulator's, and that for electrons is the insulator's conduction edge less the channel's. By our own rule, the glass's valence edge passes over one filled level for every 20 anions, which in oxides usually puts it 0.2 to 0.7 eV under the highest, and with nitrogen can put it further. Its conduction edge passes over up to as many empty levels that are spread over fewer than ten atoms.", "run_times": ["r²SCAN and HSE06 on the channel in our DFT code, 2 runs (3 to 12 atoms): 22 to 28 s each on 16 vCPUs (AMD EPYC, Intel Xeon).", "melt, quench and vibrations of the glass with PET-MAD, 6 runs (133 atoms): 1,193 to 2,616 s each on 4 vCPUs (AMD EPYC, Intel Xeon).", "r²SCAN relaxation of the glass in our DFT code, 4 runs (133 atoms): 79 to 290 s each on 16 vCPUs (AMD EPYC, Intel Xeon).", "levels of the glass in our DFT code, once with HSE06 and twice with dielectric-dependent PBE0, 4 runs (133 atoms): 159 to 554 s each on 16 vCPUs (AMD EPYC).", "r²SCAN relaxation of the glass in our DFT code, with no result, 2 runs: 426 to 489 s each on 16 vCPUs (AMD EPYC, Intel Xeon).", "melt and quench of the film with PET-MAD, 16 runs (160 atoms): 2,621 to 3,256 s each on 4 vCPUs (AMD EPYC).", "relaxation of the sheet on the film with PET-MAD and D3, 16 runs (196 atoms): 550 to 832 s each on 4 vCPUs (AMD EPYC).", "r²SCAN+rVV10 relaxation of the stack in our DFT code, 16 runs (196 atoms): 64 to 168 s each on 16 vCPUs (AMD EPYC, Intel Xeon)."]}